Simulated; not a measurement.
{"formula": "Tb2SiO4Se", "space_group": "Pbcm", "property": "refractive index and optical absorption", "method": {"name": "r²SCAN by independent particles, moved to HSE06's gap, without excitons, local fields, phonons or spin–orbit coupling", "program": "our DFT code"}, "notes": ["The 4f electrons of Tb are held in the core, so every transition from or to them is missing, and the real crystal can absorb light below these onsets.", "The onsets share the error of HSE06's gap. In our tests on six semiconductors with 4f electrons in the core, HSE06's gap was narrower than the measured one, mostly an edge of absorption, by 0.35 eV on average and by up to 0.6.", "The remaining notes are on the crystal's structure and ground state.", "Tb is calculated as trivalent, with its 4f electrons held in the core, so their moment and levels are left out. Its PAW file is pslibrary's, regenerated with an added f projector that was set by agreement with VASP.", "Tb's filled 4f level can really lie above the anions' bands, and narrow the gap greatly.", "The gap in r²SCAN is usually too narrow, unless a real 4f level lies inside it."], "values": {"refractive_index_at_long_wavelengths": 2.17, "electronic_permittivity": 4.7, "refractive_index_at_589_nm": 2.24, "refractive_index_at_589_nm_by_polarisation": {"along a": 2.26, "along b": 2.25, "along c": 2.22}, "birefringence_at_long_wavelengths": 0.035, "birefringence_at_589_nm": 0.038, "abbe_number": 21, "onset_of_direct_absorption_at_1_per_μm_eV": 3.8, "onset_above_band_gap_eV": 0.1, "onset_of_direct_absorption_at_10_per_μm_eV": 3.94, "direct_absorption_at_589_nm_per_μm": 0, "efficiency_of_an_ideal_solar_cell_0.5_μm_thick_by_direct_absorption_percent": 0.3}, "structure": {"cell": {"a": 6.026, "b": 6.965, "c": 10.8}, "sites": [["Tb", "4c", 0.1079, 0.25, 0], ["Tb", "4d", 0.3691, 0.5302, 0.25], ["Si", "4c", 0.6122, 0.25, 0], ["O", "8e", 0.2254, 0.57, 0.0321], ["O", "8e", 0.4465, 0.239, 0.62], ["Se", "4d", 0.0763, 0.8773, 0.25]], "relaxed_in": "r²SCAN", "starting_structure": "a measured one from the Crystallography Open Database"}, "ground_state": {"method": "r²SCAN", "program": "our DFT code", "energy_above_hull_meV_per_atom": 0, "magnetic_order_without_4f_moments": "none"}, "notes_on_the_results": {"notes": ["Every transition is moved up by 0.55 eV, which makes the least direct gap 3.72 eV, as in HSE06. That is also its band gap, to within 0.02 eV.", "The transition across r²SCAN's least direct gap, at Γ, is forbidden or nearly so: its Kane energy 2|p|²/m is under 0.01 eV. The first transition at that point whose mean Kane energy is 1 eV or more lies 0.10 eV higher.", "Some polarisation reaches 1 per μm at 3.78 eV, and at 4.11 eV all of them do, a spread of 0.33 eV. By axis, it is first reached at 3.93 eV along a, 3.78 eV along b and 4.11 eV along c.", "Up to 11 eV, the mean ε₂, smoothed, has peaks of 1.9 at 4.1 eV and 8.6 at 6.3 eV."], "on_the_method": {"known_error": "We have no test with 4f electrons held in the core, and in our tests on 54 other crystals with direct gaps over 1.2 eV, it missed the refractive index measured below the gap by 3% on average."}}, "run_times": {"this_property": ["Our DFT code, HSE06 single point with band energies (32 atoms, 18 k-points, bands at 6 k-points): 8.5 min on 16 vCPUs (AMD EPYC).", "Our DFT code, r²SCAN single point with independent-particle optics, 2 runs (32 atoms, 36 k-points): 45 s (1 k-point for the optics, 91 empty bands) and 18 min (137 empty bands) on 4 vCPUs (AMD EPYC).", "Together these used 3.5 vCPU-hours."]}}